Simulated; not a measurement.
{"formula": "Co2RuIr2", "space_group": "P-3m1", "property": "orbital make-up of the electronic states", "method": {"name": "r²SCAN, with Löwdin's projections of the states", "program": "our DFT code", "known_error": "In our tests on 61 crystals, our DFT code and VASP agreed within 0.05 eV on a centre and 1 point on a share nine times in ten, but another choice of orbitals often changes a share by 10 to 60% of itself, and typically moves a centre by 0.1 eV, or by 0.3 for an early metal's d and 0.7 for a metal's p."}, "notes": ["Our DFT code projects the states on free atoms' orbitals, made orthogonal by Löwdin's method, and our own script averages over energy, so counts and shares are approximate.", "A shell's centre is the mean energy of the middle 80% of its filled states, over all its element's atoms, and its marks are the means around their 10% and 90% points. Its count includes its share of the bonds, so a formally empty shell has one too.", "Energies are from the Fermi level, and states are counted down to −12 eV. A shell may have gaps between its marks, so its centre is a mean and needn't be a level. Weight in a distant band can pull a mark far out, and the centre too.", "Densities of states are of both spins, and are converged to about 5%, except beside narrow peaks and in dips. Those at the Fermi level are averaged over about 0.1 eV, so beside a steep edge they take in its tail.", "The rest of the states lies in shells that aren't named, such as most elements' outer s, or in no orbital, as between the atoms. Most metals' empty p shells aren't projected on, so their neighbours' counts and shares take in part of that weight.", "These states are calculated without spin–orbit coupling, which would split Ir 5d.", "The remaining notes are on the crystal's structure and ground state.", "r²SCAN puts the magnetic metals Cr, Fe and Co too low in energy beside many of their compounds, so one that has been made can seem unstable, most of all where that element is among its competing phases.", "r²SCAN can give a metal moments that are too large, or that the real one lacks, and can choose the wrong order."], "caution": "The crystal's structure or ground state is in some doubt; see the notes after the results.", "values": {"filled_shells": {"Co 3d": {"electrons_per_atom": 7.7, "centre_eV": -2.76, "lower_mark_eV": -4.9, "upper_mark_eV": -0.8}, "Ru 4d": {"electrons_per_atom": 7.2, "centre_eV": -3.35, "lower_mark_eV": -6.3, "upper_mark_eV": -0.7}, "Ir 5d": {"electrons_per_atom": 7.9, "centre_eV": -3.85, "lower_mark_eV": -6.6, "upper_mark_eV": -0.9}}, "states_at_the_fermi_level_per_eV_per_atom": 0.83, "mean_states_per_eV_per_atom_in_ranges_from_the_fermi_level": {"−1.5 to 0 eV": 1.1, "−0.3 to 0 eV": 0.81, "0 to 0.3 eV": 0.86, "0 to 1.5 eV": 1.09}, "shares_at_the_fermi_level_percent": {"Ir 5d": 35, "Co 3d": 30, "Ru 4d": 26, "the rest": 9}, "states_at_the_fermi_level_per_eV_per_atom_of_its_element": {"Co 3d": 0.63, "Ru 4d": 1.09, "Ir 5d": 0.72}}, "structure": {"cell": {"a": 2.661, "c": 10.542}, "sites": [["Co", "2d", "1/3", "2/3", 0.4113], ["Ru", "1a", 0, 0, 0], ["Ir", "2d", "1/3", "2/3", 0.7913]], "relaxed_in": "r²SCAN", "starting_structure": "a calculated one from the Alexandria database"}, "ground_state": {"method": "r²SCAN", "program": "our DFT code", "energy_above_hull_meV_per_atom": 62, "magnetic_order": "antiferromagnetic", "kind_of_order_is_decided_in_this_method": false}, "notes_on_the_results": {"notes": ["Within 1.5 eV of the Fermi level the density of states, per eV and atom and averaged over about 0.1 eV, is highest (1.52) at +1.15 eV. Within 1.5 eV of the Fermi level it is lowest (0.80) at −0.20 eV.", "The remaining notes are on the crystal's structure and ground state.", "The magnetic order is undecided, since the lowest states are too close to rank with confidence."]}, "run_times": {"this_property": ["Our DFT code, r²SCAN single point with density of states (10 atoms, 675 k-points, 3,136-point k-mesh for the density of states, spin-polarised): 36 s on 16 vCPUs (AMD EPYC)."]}}